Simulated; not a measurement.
{"formula": "Rh5PtGa6", "space_group": "Immm", "property": "electric field gradients and quadrupole couplings", "method": {"name": "r²SCAN", "program": "dft", "known_error": "These runs use's own PAW data, which differ from the ground state's."}, "notes": ["The gradients are for atoms at rest. Vzz is the tensor's principal value of largest size. A coupling is the size of eQVzz/h, for the isotope's tabulated quadrupole moment Q (Stone, IAEA, INDC(NDS)-0833, 2021). A site's number counts its element's sites in the structure's order.", "Spin–orbit coupling is left out, which can move the gradients at and beside Pt. In our tests it moved some heavy elements' by next to nothing, and Bi's in Bi₂Se₃ by over half.", "We haven't compared a gradient at Pt with measurement, so the known error doesn't cover it."], "caution": "Some of these results are doubtful; see the notes after them.", "values": {"sites": {"Rh1": {"Vzz_1e21_V_per_m2": 3.75, "asymmetry": 0.08}, "Rh2": {"Vzz_1e21_V_per_m2": 2.87, "asymmetry": 0.12}, "Rh3": {"Vzz_1e21_V_per_m2": 3.43, "asymmetry": 0.1}, "Pt": {"Vzz_1e21_V_per_m2": 12.8, "asymmetry": 0.18, "Vzz_axis": "along b"}, "Ga1": {"Vzz_1e21_V_per_m2": -2.16, "asymmetry": 0.61, "isotope": "69Ga", "quadrupole_coupling_size_MHz": 8.93, "highest_NQR_line_MHz": 4.73}, "Ga2": {"Vzz_1e21_V_per_m2": -2.34, "asymmetry": 0.33, "isotope": "69Ga", "quadrupole_coupling_size_MHz": 9.68, "highest_NQR_line_MHz": 4.92}}}, "structure": {"cell": {"a": 4.128, "b": 6.466, "c": 12.37}, "sites": [["Rh", "2a", 0, 0, 0], ["Rh", "4i", 0, 0, 0.3372], ["Rh", "4j", 0.5, 0, 0.1683], ["Pt", "2d", 0.5, 0, 0.5], ["Ga", "4h", 0, 0.2586, 0.5], ["Ga", "8l", 0, 0.2456, 0.1688]], "relaxed_in": "r²SCAN", "starting_structure": "a calculated one from the Alexandria database"}, "ground_state": {"method": "r²SCAN", "program": "dft", "energy_above_hull_meV_per_atom": 39, "magnetic_order": "none"}, "notes_on_the_results": {"notes": ["At Pt, a coarser mesh of k-points changes the gradient by 7%.", "By Löwdin's projections in the DFT code, Pt's d orbitals hold 9.00 electrons, and dxy + dx²−y² − (dxz + dyz)/2 − dz² is −0.03, with z along the axis of Vzz. These counts move charge from anions to cations, so they compare only between sites with like neighbours, and to about 0.03 electron. A positive imbalance makes Vzz more positive, but uneven p orbitals, which aren't counted, often outweigh it.", "The gradient at Pt is what is left of large parts that cancel.", "At Rh1, Rh2, Rh3, Ga1 and Ga2, a coarser mesh of k-points may change the gradient by up to a quarter, or by 0.04 × 10²¹ V/m² where it is small."]}, "run_times": {"this_property": ["r²SCAN single point with electric field gradients (12 atoms, 1,152 k-points): 1.9 min on 4 vCPUs (Intel Xeon).", "r²SCAN single point with electric field gradients on a coarser k-mesh as a check (12 atoms, 540 k-points): 68 s on 4 vCPUs (Intel Xeon).", "r²SCAN single point (12 atoms, 540 k-points): 45 s on 4 vCPUs (AMD EPYC).", "Together these used 15 vCPU-minutes."]}}